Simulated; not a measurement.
{"formula": "NiTa2O6", "space_group": "P321", "property": "effective masses", "method": {"name": "r²SCAN+U without spin–orbit coupling or phonons, as the bare bands' conductivity masses, averaged over each edge's carriers at 300 K", "program": "The DFT code and BoltzTraP2 26.3.1", "known_error": "We have no test on magnets, whose masses depend strongly on the functional and the U."}, "notes": ["A carrier's mass is the harmonic mean over directions.", "The distance to the next band is the least at one k-point, among the states within 0.1 eV of the edge.", "A density-of-states mass is that of one band with both spins which would hold as many carriers.", "Spin–orbit coupling on its heavy atoms can change the masses markedly.", "The moments are held in their order, which a real crystal may have lost at 300 K. Another order, even of nearly the same energy, can halve or double a heavy mass.", "These masses can depend strongly on the U, and with the same U two codes differed by a quarter in one of our tests. Real carriers in such a crystal may hop as small polarons, which are left out.", "Coordinates of k are in the reciprocal axes of the conventional cell.", "The remaining notes are on the crystal's structure and ground state.", "In our tests on oxides of divalent Mn or Ni, the gap in r²SCAN with a U was mostly too narrow, by up to 1.8 eV.", "With spin–orbit coupling a gap in r²SCAN+U is usually too narrow, so it needn't be nearer the real one than the gap without.", "r²SCAN+U can choose the wrong magnetic order, or give one to a crystal that really has none."], "caution": "Some of these results are doubtful; see the notes after them.", "values": {"electron_mass_mₑ": 2.6, "electron_masses_by_direction_mₑ": {"in the ab plane": 4.7, "along c": 1.4}, "electron_density_of_states_mass_mₑ": 5.1, "effective_density_of_conduction_states_at_300_K_per_cm3": 2.9e+20, "conduction_bottom_at": "near k = (0.04, 0, 0.29)", "distance_to_the_next_conduction_band_of_its_spin_eV": 0.08, "distance_to_the_conduction_bottom_of_the_other_spin_eV": 0.01, "hole_mass_mₑ": 2.0, "hole_masses_by_direction_mₑ": {"in the ab plane": 2.2, "along c": 1.8}, "hole_density_of_states_mass_mₑ": 1.8, "effective_density_of_valence_states_at_300_K_per_cm3": 5.8e+19, "valence_top_at": "near k = (0, 0, 0.24)", "distance_to_the_next_valence_band_of_its_spin_eV": 0.11, "distance_to_the_valence_top_of_the_other_spin_eV": 0.22}, "structure": {"cell": {"a": 8.646, "c": 4.571}, "sites": [["Ni", "1a", 0, 0, 0], ["Ni", "2d", "1/3", "2/3", 0.4952], ["Ta", "3e", 0.6376, 0, 0], ["Ta", "3f", 0.3034, 0, 0.5], ["O", "6g", 0.1021, 0.5427, 0.7385], ["O", "6g", 0.1103, 0.8796, 0.7643], ["O", "6g", 0.2118, 0.7793, 0.2572]], "relaxed_in": "r²SCAN+U (U = 2.4 eV on Ni)", "starting_structure": "a calculated one from the Alexandria database"}, "ground_state": {"method": "r²SCAN+U", "program": "dft", "energy_above_hull_meV_per_atom": 0, "magnetic_order": "ferrimagnetic", "kind_of_order_is_decided_in_this_method": false}, "notes_on_the_results": {"notes": ["HSE06 puts the conduction bottom at K, so the electrons' masses may differ from these.", "The remaining notes are on the crystal's structure and ground state.", "The magnetic order is undecided, since the lowest states are too close to rank with confidence.", "The gap depends on the order: in r²SCAN+U and on the same k-points, another state, with opposed spins and no net moment, has a gap that is 0.12 eV wider."]}, "run_times": {"this_property": ["r²SCAN+U single point with band energies, 6 runs (27 atoms, 200 k-points, spin-polarised): from 41 s (bands at 2 k-points) to 2.4 min (bands at 320 k-points) on 16 vCPUs (AMD EPYC), summing to 10 min.", "BoltzTraP2, band interpolation and Boltzmann transport (27 atoms, 17 bands, 541 irreducible k-points): 13 s on 4 vCPUs (AMD EPYC).", "Together these used 2.8 vCPU-hours."]}}